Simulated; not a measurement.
{"formula": "Ca6Sn2NF", "space_group": "Fm-3m", "property": "quasiparticle band gap", "method": {"name": "G₀W₀ from r²SCAN, without phonons or spin–orbit coupling, but for the values that name the coupling", "program": "dft", "known_error": "In our tests on 16 semiconductors with heavy atoms, none an oxide, G₀W₀ from r²SCAN missed the measured band gap by 0.2 eV on average without spin–orbit coupling, and by 0.13 with it."}, "notes": ["For the gap with spin–orbit coupling, each band edge is moved as the coupling moves it in r²SCAN.", "Excitons absorb light below this gap: in our calculations on halides by 0.1 eV in a network with a narrow gap, as in PbI₂, and by 0.5 to 2.3 eV where the gap is wide or the complexes are separate, as in NaCl, LiF and Cs₂TiBr₆.", "The DFT code gives the quasiparticle levels, and our own scripts extrapolate them in plane waves and k-points and interpolate them onto a denser mesh of k-points."], "structure": {"cell": {"a": 9.78}, "sites": [["Ca", "24e", 0.241, 0, 0], ["Sn", "8c", 0.25, 0.25, 0.25], ["N", "4a", 0, 0, 0], ["F", "4b", 0.5, 0.5, 0.5]], "relaxed_in": "r²SCAN", "starting_structure": "a calculated one from the Materials Project"}, "values": {"band_gap_eV": 0.88, "gap_type": "direct", "valence_top_at": "Γ", "conduction_bottom_at": "Γ", "least_direct_gap_eV": 0.88, "numerical_error_eV": 0.07, "quasiparticle_weight_at_valence_top": 0.72, "quasiparticle_weight_at_conduction_bottom": 0.71, "gap_between_the_same_states_in_r²SCAN_eV": 0.38, "gap_between_the_same_states_with_bare_exchange_eV": 4.8, "band_gap_with_spin_orbit_eV": 0.77, "least_direct_gap_with_spin_orbit_eV": 0.77}, "ground_state": {"method": "r²SCAN", "program": "dft", "energy_above_hull_meV_per_atom": 0, "band_gap_eV": 0.38, "band_gap_with_spin_orbit_eV": 0.27, "magnetic_order": "none"}, "notes_on_the_results": {"notes": ["On 64 k-points, with the screening and the empty bands cut off at 100 eV, G₀W₀'s gap is an unconverged 0.86 eV. Extrapolating the mesh, from 27 and 64 points, changes that by +0.05 eV. Extrapolating the basis, by runs with harder PAW files and cutoffs of up to 260 eV on a coarser mesh, and by a remainder that is fitted to higher cutoffs in small cells, changes it by −0.03 eV. The numerical error is about ±0.07 eV, mostly from the basis.", "With the coupling, r²SCAN's least direct gap is 0.27 eV. Its bands are taken not to be inverted, since the states on the gap's two sides don't exchange their weights on the elements."]}, "run_times": {"this_property": ["G₀W₀@r²SCAN quasiparticle energies with their ground state, 4 runs (10 atoms): from 6 s (4 k-points, 581 bands, 100 eV screening cutoff) to 23 s (4 k-points, 1,184 bands, 165 eV screening cutoff) on 4 vCPUs (AMD EPYC), summing to 51 s.", "G₀W₀@r²SCAN quasiparticle energies with their ground state, 2 runs (10 atoms): 29 s (4×4×4 k-mesh, 581 bands, 100 eV screening cutoff) and 42 s (4 k-points, 2,285 bands, 260 eV screening cutoff) on 16 vCPUs (Intel Xeon).", "r²SCAN single point with band energies, 2 runs (10 atoms): 5 s (5×5×5 k-mesh, bands at 3 k-points) and 5 s (4×4×4 k-mesh, bands at 6 k-points) on 4 vCPUs (AMD EPYC).", "r²SCAN+SOC single point with band energies (10 atoms, 4×4×4 k-mesh, with a search for the band edges over many further k-points): 16 s on 16 vCPUs (Intel Xeon).", "r²SCAN+SOC single point with band energies (10 atoms, 4×4×4 k-mesh, bands at 6 k-points): 11 s on 4 vCPUs (AMD EPYC).", "Together these used 28 vCPU-minutes."]}}